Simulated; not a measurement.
{"formula": "Ba3Pd4P4", "space_group": "C2/m", "property": "orbital make-up of the electronic states", "method": {"name": "r²SCAN, with Löwdin's projections of the states", "program": "our DFT code", "known_error": "In our tests on 61 crystals, our DFT code and VASP agreed within 0.05 eV on a centre and 1 point on a share nine times in ten, but another choice of orbitals often changes a share by 10 to 60% of itself, and typically moves a centre by 0.1 eV, or by 0.3 for an early metal's d and 0.7 for a metal's p."}, "notes": ["Our DFT code projects the states on free atoms' orbitals, made orthogonal by Löwdin's method, and our own script averages over energy, so counts and shares are approximate.", "A shell's centre is the mean energy of the middle 80% of its filled states, over all its element's atoms, and its marks are the means around their 10% and 90% points. Its count includes its share of the bonds, so a formally empty shell has one too.", "Energies are from the Fermi level, and states are counted down to −12 eV, or −17 for Ba 5p and P 3p. A shell may have gaps between its marks, so its centre is a mean and needn't be a level. Weight in a distant band can pull a mark far out, and the centre too.", "Densities of states are of both spins, and are converged to about 5%, except beside narrow peaks and in dips. Those at the Fermi level are averaged over about 0.1 eV, so beside a steep edge they take in its tail.", "The rest of the states lies in shells that aren't named, such as most elements' outer s, or in no orbital, as between the atoms. Most metals' empty p shells aren't projected on, so their neighbours' counts and shares take in part of that weight.", "The empty d shell of Ba is projected on for the shares, and not for the counts.", "The d shell of Ba is wide enough to take in part of the neighbours' states, so its weight at the Fermi level can be too high.", "These states are calculated without spin–orbit coupling, which would split Ba 5p."], "values": {"filled_shells": {"Ba 5p": {"electrons_per_atom": 6.0, "centre_eV": -13.27, "lower_mark_eV": -13.7, "upper_mark_eV": -11.8}, "Pd 4d": {"electrons_per_atom": 9.3, "centre_eV": -3.17, "lower_mark_eV": -4.9, "upper_mark_eV": -1.5}, "P 3p": {"electrons_per_atom": 4.1, "centre_eV": -3.24, "lower_mark_eV": -5.9, "upper_mark_eV": -0.5}}, "states_at_the_fermi_level_per_eV_per_atom": 0.51, "mean_states_per_eV_per_atom_in_ranges_from_the_fermi_level": {"−1.5 to 0 eV": 0.56, "−0.3 to 0 eV": 0.53, "0 to 0.3 eV": 0.43, "0 to 1.5 eV": 0.31}, "shares_at_the_fermi_level_percent": {"P 3p": 40, "Pd 4d": 32, "Ba 5d": 19, "the rest": 9}, "states_at_the_fermi_level_per_eV_per_atom_of_its_element": {"Ba 5d": 0.35, "Pd 4d": 0.44, "P 3p": 0.56}}, "structure": {"cell": {"a": 24.574, "b": 4.315, "c": 4.597, "beta": 100.5}, "sites": [["Ba", "2a", 0, 0, 0], ["Ba", "4i", 0.3529, 0, 0.8571], ["Pd", "4i", 0.0993, 0, 0.5994], ["Pd", "4i", 0.2505, 0, 0.2851], ["P", "4i", 0.2005, 0, 0.7107], ["P", "4i", 0.4523, 0, 0.4539]], "relaxed_in": "r²SCAN", "starting_structure": "a calculated one from the Alexandria database"}, "ground_state": {"method": "r²SCAN", "program": "our DFT code", "energy_above_hull_meV_per_atom": 52, "magnetic_order": "none"}, "notes_on_the_results": {"notes": ["Within 1.5 eV of the Fermi level the density of states, per eV and atom and averaged over about 0.1 eV, is highest (0.69) at −0.65 eV. Within 1.5 eV of the Fermi level it is lowest (0.23) at +1.30 eV.", "The remaining notes are on the crystal's structure and ground state.", "Another structure of this formula, one from OQMD in space group Pmmm, lies 24 meV per atom below the crystal."]}, "run_times": {"this_property": ["Our DFT code, r²SCAN single point with density of states, 2 runs (11 atoms, 648 k-points, 3,840-point k-mesh for the density of states): 74 s to 3.8 min each on 16 vCPUs.", "Of these, the runs added for the analysis of the shells (methods run: r²SCAN) used 20 vCPU-minutes.", "Of these, the runs added for the analysis of the Fermi level (methods run: r²SCAN) used 61 vCPU-minutes.", "A calculation may also rest on runs that weren't added for it."]}}